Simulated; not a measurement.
{"material": "amorphous SiO₂/largely crystalline HfO₂ with an oxide layer of 50% Hg and 50% Sn", "family": "dipole layers between amorphous silica and largely crystalline hafnia", "design": {"dopant": "Hg", "codopant": "Sn", "share": 50}, "added_cations_1e14_per_cm2": {"Hg": 3.63, "Sn": 3.63}, "method": "Learned potentials made this structure. NEP89 quenched the two films, and PET-MAD relaxed them, and then, with every mass set to 25 u, melted the middle of the stack at 5000 K, held it at 3200 K for 4.5 ps, cooled it to 1400 K in 9 ps and then to 100 K, and relaxed it. r²SCAN at 500 eV (PAW, Γ point, dipole correction) then relaxed it for up to 12 steps, towards 0.12 eV/Å. Atoms tagged 0 stayed where the potentials put them, and those tagged 2 moved as one body. The undoped stacks' and crystalline oxides' values were calculated beforehand in the DFT code, with the same PAW files. A threshold shift is the vacuum step of a blank, which is the same stack with a layer of HfO₂, less this stack's.", "check_against_measurements": "This method missed its check: for six elements, differences between mean shifts were 0.32 V off, where 0.25 was allowed and predicting no change gives 0.44. That supports a large change's direction, and not its size. The other quantities are unchecked. No measured shift was compared for Hg. No measured shift was compared for Sn.", "limits": "There is no silicon channel, gate metal or fixed charge, and the layer was put at the interface by hand. The potentials have no explicit long-range electrostatics. PET-MAD's energies favour large dipoles more than r²SCAN's do, so it probably exaggerates differences between layers. The slab's free faces can set its gap. The melt's height is fixed by an assumed volume for each oxide, which the added thickness mostly repeats.", "note": "This is one small glass. Its step scatters from glass to glass by 0.6 to 1.2 V, depending on the layer, so only the mean of many is a prediction. A state's shares are as the DFT code divides it among the atoms, and another division would give other shares.", "zero_of_the_shifts": "The blank only adds HfO₂ to HfO₂, which should shift nothing, yet its vacuum step lies 0.26 ± 0.05 V from that of the stack with no layer, for an unknown cause. So the zero of these shifts is unsure by about that much, and those from the blank were mostly more negative than the measured ones.", "threshold_shift_of_all_cells_V": {"mean": -0.387, "standard_error": 0.074, "cells": 104, "mean_from_the_stack_with_no_layer": -0.126}, "r2SCAN": {"vacuum_step_hafnia_less_silica_eV": -0.747, "slab_gap_eV": 2.569, "highest_filled_state_shares": {"O": 0.89, "Si": 0.0, "Hf": 0.02, "Hg": 0.08, "Sn": 0.01}, "lowest_empty_state_shares": {"O": 0.54, "Si": 0.01, "Hf": 0.03, "Hg": 0.34, "Sn": 0.07}, "threshold_shift_V": -0.204, "largest_force_left_eV_per_angstrom": 0.1, "dopants": {"Hg": {"effective_coordination_number": 2.45, "oxygen_bond_angstrom": 2.097, "share_of_its_oxygens_on_Si": 0.1, "share_of_its_oxygens_on_Hf": 0.5}, "Sn": {"effective_coordination_number": 5.38, "oxygen_bond_angstrom": 2.061, "share_of_its_oxygens_on_Si": 0.06, "share_of_its_oxygens_on_Hf": 0.78}}, "Si_O_Si_bridges": 47, "oxygens_on_one_Si": 2, "O_O_bonds": 0}, "structure_from_the_learned_potentials": {"cell_angstrom": [10.5, 10.5, 29.0], "elements": "O O O O Si O O Si O O O Si O O Si O O Si O O O O O O O O O O Si O Si O Si O O Si O Si O O O O Si O Si O O Si O O Si Si Si O O Si O O O O O Si Si O Si Si O Si Si Si O O O O O O O O O O Hf Hf Hf Hf Hf O Hf O O Hf Hf O O O O O O O O Hf O O O Hf Hf O Hf O O Hf Hf O Hf O O Hf O O O O O O Hf O O Hf Hf Hf O O Hf Hf Hf O Hf O O O O O O O O O O O Hg Hg O O O Sn O O Hg O Sn Hg Sn O O O Sn O", "tags": "01000010101100001000110010110110011101110110101010101000111111100011011021212121222121112212122222112212122111122221211112211211211122221111122111111111111111111111", "positions_angstrom": [[1.927, 1.31, 7.54], [8.087, 8.943, 12.351], [3.949, 4.829, 5.769], [0.362, 1.265, 5.42], [1.901, 1.433, 5.908], [4.692, 8.739, 5.285], [6.554, 6.325, 12.242], [2.369, 4.428, 5.899], [1.313, 1.515, 11.932], [0.579, 6.617, 7.343], [0.61, 6.657, 11.6], [5.073, 5.814, 12.754], [9.398, 4.539, 7.12], [5.057, 4.369, 7.97], [8.849, 8.543, 5.965], [2.846, 0.21, 5.393], [0.793, 9.292, 11.908], [0.757, 1.27, 8.657], [10.086, 7.746, 5.244], [2.122, 8.178, 5.764], [9.399, 0.627, 11.571], [8.814, 5.342, 11.471], [7.41, 8.107, 5.332], [7.438, 3.297, 8.346], [5.417, 2.903, 10.106], [5.612, 6.641, 6.579], [4.892, 7.944, 9.482], [2.48, 8.09, 10.34], [5.364, 5.053, 6.539], [0.54, 4.039, 11.751], [4.448, 3.026, 11.403], [6.166, 9.104, 7.403], [8.04, 3.655, 6.868], [2.943, 3.404, 10.951], [0.037, 5.205, 9.443], [8.863, 8.311, 9.151], [9.86, 1.13, 7.852], [0.461, 0.277, 11.33], [4.402, 1.448, 11.839], [0.817, 2.611, 9.574], [2.357, 2.89, 5.346], [8.273, 9.711, 9.718], [7.466, 6.062, 10.928], [6.804, 4.389, 6.058], [1.43, 2.894, 11.057], [1.598, 4.3, 7.355], [4.507, 9.304, 11.69], [5.981, 8.136, 6.096], [6.714, 0.424, 11.467], [1.528, 5.65, 5.144], [5.156, 0.198, 11.105], [9.491, 1.085, 6.265], [6.133, 3.907, 9.09], [8.904, 10.156, 5.813], [3.611, 9.394, 7.591], [0.962, 7.053, 5.826], [4.742, 6.228, 14.278], [10.398, 8.151, 9.638], [7.954, 7.216, 9.91], [0.89, 0.106, 9.76], [6.573, 5.156, 9.964], [8.113, 10.149, 11.291], [4.009, 7.972, 10.861], [8.875, 8.168, 7.539], [4.966, 9.235, 8.482], [0.256, 5.11, 7.858], [4.072, 6.638, 11.751], [10.366, 5.318, 11.049], [3.306, 9.262, 5.992], [0.963, 8.044, 10.836], [5.045, 0.037, 9.472], [8.444, 2.309, 6.045], [2.586, 6.579, 23.793], [4.879, 2.303, 17.843], [2.582, 1.33, 23.796], [9.578, 7.986, 19.793], [6.083, 9.019, 23.852], [0.566, 2.76, 17.918], [4.331, 1.369, 21.842], [6.068, 0.131, 20.146], [9.584, 5.208, 22.322], [4.334, 2.622, 23.426], [0.835, 7.871, 23.424], [9.593, 4.093, 18.544], [7.832, 7.872, 23.424], [9.634, 0.16, 20.062], [0.934, 6.756, 19.708], [9.603, 2.662, 19.983], [7.833, 1.372, 21.841], [0.834, 2.621, 23.425], [9.617, 9.457, 18.319], [2.584, 9.02, 23.856], [9.575, 5.253, 16.551], [0.835, 4.093, 22.036], [0.83, 1.37, 21.84], [2.584, 3.771, 23.854], [9.582, 6.576, 23.794], [7.831, 6.621, 21.839], [6.123, 7.903, 19.921], [2.594, 9.058, 17.638], [6.082, 6.578, 23.794], [9.584, 3.767, 23.847], [2.561, 0.352, 20.314], [2.586, 10.458, 22.327], [0.898, 6.409, 16.312], [6.083, 1.329, 23.796], [6.084, 5.208, 22.323], [7.855, 2.887, 18.111], [9.637, 5.443, 20.158], [7.872, 6.862, 19.771], [4.311, 1.358, 19.714], [7.833, 9.345, 22.036], [6.084, 10.458, 22.326], [9.584, 9.016, 23.847], [6.084, 3.77, 23.851], [7.826, 1.523, 19.712], [4.332, 6.619, 21.837], [4.798, 7.564, 17.77], [2.996, 10.237, 16.031], [2.58, 5.574, 20.291], [5.955, 5.352, 20.107], [4.333, 4.093, 22.036], [4.333, 7.87, 23.424], [7.782, 10.455, 18.334], [0.996, 10.376, 18.27], [7.834, 2.622, 23.424], [6.046, 9.291, 18.44], [6.073, 3.984, 18.482], [4.334, 9.343, 22.037], [0.552, 7.911, 17.707], [0.9, 1.444, 19.677], [4.278, 6.603, 19.665], [9.585, 10.458, 22.324], [0.838, 9.344, 22.037], [2.584, 5.207, 22.324], [7.833, 4.094, 22.035], [7.845, 7.904, 17.758], [2.722, 2.333, 16.172], [6.073, 2.654, 20.013], [0.239, 7.237, 14.754], [9.573, 0.161, 16.311], [9.584, 1.326, 23.797], [0.833, 6.619, 21.839], [2.702, 7.502, 16.314], [4.197, 10.224, 18.418], [5.755, 9.954, 16.416], [9.482, 8.127, 13.541], [0.922, 1.144, 15.973], [4.916, 4.194, 12.441], [2.665, 2.652, 19.384], [5.976, 1.86, 15.14], [4.442, 1.135, 16.195], [2.629, 7.922, 19.412], [7.807, 5.344, 18.421], [7.778, 1.106, 15.764], [0.977, 5.29, 18.271], [2.428, 3.73, 17.688], [6.458, 8.622, 15.083], [7.82, 6.186, 16.503], [6.057, 5.182, 16.573], [7.594, 7.0, 14.724], [2.467, 5.011, 16.059], [4.233, 6.124, 16.253], [4.082, 4.996, 18.18]]}, "structure_after_r2SCAN": {"cell_angstrom": [10.5, 10.5, 29.0], "elements": "O O O O Si O O Si O O O Si O O Si O O Si O O O O O O O O O O Si O Si O Si O O Si O Si O O O O Si O Si O O Si O O Si Si Si O O Si O O O O O Si Si O Si Si O Si Si Si O O O O O O O O O O Hf Hf Hf Hf Hf O Hf O O Hf Hf O O O O O O O O Hf O O O Hf Hf O Hf O O Hf Hf O Hf O O Hf O O O O O O Hf O O Hf Hf Hf O O Hf Hf Hf O Hf O O O O O O O O O O O Hg Hg O O O Sn O O Hg O Sn Hg Sn O O O Sn O", "tags": "01000010101100001000110010110110011101110110101010101000111111100011011021212121222121112212122222112212122111122221211112211211211122221111122111111111111111111111", "positions_angstrom": [[1.927, 1.31, 7.54], [8.288, 8.737, 12.428], [3.949, 4.829, 5.769], [0.362, 1.265, 5.42], [1.901, 1.433, 5.908], [4.692, 8.739, 5.285], [6.551, 6.348, 12.108], [2.369, 4.428, 5.899], [1.328, 1.423, 11.938], [0.579, 6.617, 7.343], [0.677, 6.573, 11.559], [5.135, 5.648, 12.564], [9.398, 4.539, 7.12], [5.057, 4.369, 7.97], [8.849, 8.543, 5.965], [2.846, 0.21, 5.393], [0.862, 9.204, 11.866], [0.757, 1.27, 8.657], [10.086, 7.746, 5.244], [2.122, 8.178, 5.764], [9.427, 0.499, 11.625], [8.848, 5.281, 11.448], [7.41, 8.107, 5.332], [7.438, 3.297, 8.346], [5.376, 2.754, 9.992], [5.612, 6.641, 6.579], [4.908, 7.888, 9.415], [2.505, 7.991, 10.259], [5.364, 5.053, 6.539], [0.566, 3.968, 11.775], [4.487, 2.858, 11.338], [6.166, 9.104, 7.403], [8.04, 3.655, 6.868], [2.971, 3.282, 10.992], [0.064, 5.147, 9.441], [8.885, 8.238, 9.145], [9.86, 1.13, 7.852], [0.485, 0.188, 11.319], [4.466, 1.31, 11.837], [0.834, 2.58, 9.6], [2.357, 2.89, 5.346], [8.277, 9.582, 9.799], [7.51, 5.976, 10.862], [6.804, 4.389, 6.058], [1.449, 2.813, 11.09], [1.598, 4.3, 7.355], [4.51, 9.132, 11.68], [5.981, 8.136, 6.096], [6.751, 0.17, 11.598], [1.528, 5.65, 5.144], [5.207, 0.027, 11.163], [9.491, 1.085, 6.265], [6.108, 3.834, 9.073], [8.904, 10.156, 5.813], [3.611, 9.394, 7.591], [0.962, 7.053, 5.826], [4.887, 5.967, 14.116], [10.42, 8.083, 9.621], [7.985, 7.065, 9.782], [0.874, 0.074, 9.734], [6.554, 5.022, 10.02], [8.18, 9.962, 11.394], [4.026, 7.837, 10.787], [8.875, 8.168, 7.539], [4.966, 9.235, 8.482], [0.256, 5.11, 7.858], [4.076, 6.454, 11.61], [10.405, 5.241, 11.047], [3.306, 9.262, 5.992], [1.004, 7.962, 10.795], [5.096, -0.028, 9.524], [8.444, 2.309, 6.045], [2.825, 5.662, 23.384], [5.136, 1.365, 17.434], [2.821, 0.412, 23.387], [9.782, 7.1, 19.461], [6.322, 8.102, 23.442], [0.799, 1.87, 17.503], [4.57, 0.452, 21.432], [6.322, -0.752, 19.733], [9.823, 4.29, 21.912], [4.573, 1.705, 23.016], [1.074, 6.954, 23.014], [9.822, 3.192, 18.125], [8.072, 6.955, 23.014], [9.866, -0.736, 19.673], [1.176, 5.85, 19.314], [9.838, 1.77, 19.574], [8.072, 0.454, 21.432], [1.073, 1.704, 23.015], [9.816, 8.519, 17.979], [2.823, 8.102, 23.446], [9.82, 4.382, 16.148], [1.074, 3.176, 21.626], [1.069, 0.453, 21.43], [2.823, 2.853, 23.444], [9.821, 5.659, 23.384], [8.07, 5.704, 21.429], [6.39, 7.026, 19.568], [2.768, 8.243, 17.33], [6.321, 5.661, 23.384], [9.823, 2.85, 23.437], [2.775, -0.551, 19.887], [2.825, 9.54, 21.917], [1.115, 5.558, 15.941], [6.322, 0.412, 23.387], [6.322, 4.291, 21.913], [8.093, 1.981, 17.698], [9.877, 4.54, 19.726], [8.097, 5.949, 19.376], [4.542, 0.449, 19.308], [8.072, 8.427, 21.626], [6.323, 9.541, 21.916], [9.823, 8.099, 23.438], [6.323, 2.852, 23.441], [8.062, 0.623, 19.304], [4.57, 5.702, 21.427], [5.139, 6.62, 17.43], [3.217, 9.362, 15.709], [2.821, 4.663, 19.878], [6.205, 4.454, 19.694], [4.572, 3.175, 21.627], [4.572, 6.953, 23.014], [8.038, 9.57, 17.914], [1.156, 9.508, 17.835], [8.073, 1.705, 23.015], [6.299, 8.392, 18.057], [6.312, 3.07, 18.07], [4.573, 8.425, 21.628], [0.739, 6.982, 17.409], [1.127, 0.557, 19.265], [4.52, 5.7, 19.293], [9.824, 9.54, 21.914], [1.076, 8.427, 21.628], [2.823, 4.29, 21.914], [8.072, 3.177, 21.625], [8.108, 7.01, 17.384], [2.957, 1.46, 15.757], [6.309, 1.769, 19.604], [0.45, 6.608, 14.523], [9.788, -0.718, 15.764], [9.823, 0.408, 23.387], [1.072, 5.701, 21.43], [2.901, 6.626, 16.127], [4.434, 9.28, 18.082], [5.965, 9.082, 16.071], [9.694, 7.804, 13.573], [1.143, 0.28, 15.538], [5.055, 4.032, 12.308], [2.905, 1.74, 18.933], [6.165, 0.952, 14.697], [4.664, 0.24, 15.791], [2.881, 7.024, 19.045], [8.021, 4.44, 17.992], [7.986, 0.216, 15.287], [1.236, 4.387, 17.857], [2.65, 2.854, 17.254], [6.722, 7.787, 14.718], [8.047, 5.299, 16.098], [6.274, 4.294, 16.108], [7.927, 6.176, 14.366], [2.724, 4.167, 15.63], [4.459, 5.302, 15.967], [4.324, 4.082, 17.78]]}, "run_times": ["melt and quench of 2 cells with the learned potential PET-MAD, 64 runs (164 atoms): 2,399 to 5,592 s each on 4 vCPUs (AMD EPYC, Intel Xeon).", "r²SCAN relaxation, 123 runs (164 atoms): 128 to 1,615 s each on 16 vCPUs (AMD EPYC, Intel Xeon).", "HSE06 single point, 4 runs (164 atoms): 412 to 1,012 s each on 16 vCPUs (AMD EPYC, Intel Xeon)."]}